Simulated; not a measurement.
{"formula": "Mg2PuN3", "space_group": "Pnma", "property": "Bader charges", "method": {"name": "r²SCAN, with Bader's analysis of the density", "program": "our DFT code", "known_error": "In our tests on over 100 crystals, our DFT code's and VASP's mean charges of an element differed by 0.01 e in the median, and by about 0.3 e at most, in perchlorates, where our DFT code's match a calculation with all the electrons."}, "notes": ["Sites are numbered by element in the order of the structure's list, and are given only where an element's atoms differ by 0.05 e or more.", "A Bader charge is not an oxidation state: in a salt it's usually smaller, and in an alloy it also counts how the atoms share the space.", "Our own script averages the atoms' charges, and gives any maximum of the density on a bond between two like atoms of a non-metal or metalloid to those atoms.", "The values leave out spin–orbit coupling.", "The remaining notes are on the crystal's structure and ground state.", "A partly filled 5f shell has several states in r²SCAN, and a calculation can end in one that is up to 0.1 eV per atom above the lowest, with another gap and another ranking of the magnetic orders.", "r²SCAN puts the filled 5f levels of plutonium too high and the empty ones too low, so the real gap may be much wider than r²SCAN's.", "r²SCAN can choose the wrong magnetic order, or give one to a crystal that really has none."], "caution": "The crystal's structure or ground state is in some doubt; see the notes after the results.", "structure": {"cell": {"a": 6.381, "b": 4.695, "c": 9.522}, "sites": [["Mg", "4c", 0.0989, 0.25, 0.2507], ["Mg", "4c", 0.1347, 0.25, 0.5765], ["Pu", "4c", 0.1435, 0.25, 0.9116], ["N", "4c", 0.3535, 0.25, 0.0684], ["N", "4c", 0.3594, 0.25, 0.4101], ["N", "4c", 0.4182, 0.25, 0.7428]], "relaxed_in": "r²SCAN", "starting_structure": "a calculated one from the Alexandria database"}, "values": {"mean_charges_e": {"Mg": 1.71, "Pu": 2.04, "N": -1.82}, "charges_of_unlike_sites_e": {"N1": -1.8, "N2": -1.89, "N3": -1.78}, "mean_basin_volumes_Å3": {"Mg": 5.0, "Pu": 15.2, "N": 15.4}}, "ground_state": {"method": "r²SCAN", "program": "our DFT code", "energy_above_hull_meV_per_atom": 0, "magnetic_order": "antiferromagnetic"}, "notes_on_the_results": {"notes": ["The remaining notes are on the crystal's structure and ground state.", "The ground state's moments on plutonium are the spins alone, without the orbital moments that spin–orbit coupling brings. The real moments on plutonium, and their order, may be quite different, or they may vanish."]}, "run_times": {"this_property": ["Our DFT code, r²SCAN single point with Bader charges (48 atoms, 64 k-points, spin-polarised): 1.9 min on 16 vCPUs (Intel Xeon)."]}}